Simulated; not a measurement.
{"material": "amorphous Sb₂₄As₁₈Se₅₈", "family": "selector and phase-change alloys", "design": {"base": "Se", "second": "As", "second_percent": 18, "third": "Sb", "third_percent": 24, "fourth": null, "fourth_percent": 0}, "nominal_atomic_percent": {"As": 18.0, "Sb": 24.0, "Se": 58.0}, "method": "One cell of this glass, which learned potentials quenched from the melt and DFT then relaxed. One cell's values scatter about the glass's. The melts were cooled under a load, which was chosen to bring six trial glasses near their measured densities. So fast a quench leaves more disorder than a real glass has, and the composition may really crystallise or unmix. VASP then calculated the cells in r²SCAN+rVV10 at one k-point, without spin. A cell counts as relaxed if no force is over 0.15 eV/Å. A learned potential proposes how the ions follow a strain or a field, and directions in which it slides are pinned. That can leave one cell's modulus a fifth too high. The moduli are Voigt's averages, an upper bound. Neighbours are counted within 0.4 Å of the sum of their covalent radii but not across four-membered rings, and their means are over the atoms. The mean bond length averages each kind of bond's median. The formation energy is from the elements' crystals and molecules, whose runs had their own cutoff and k-meshes, with no correction. The electrons' responses are plain r²SCAN's. The spectrum is of independent electrons on a finer mesh, with the empty bands raised by HSE06's shift. Tauc's line is fitted where α is 100,000 to 400,000 per cm. The index is at 1550 nm, from that spectrum alone. The index leaves out the defects' absorption, below the Tauc gap or under 0.25 eV in r²SCAN. A nearly gapless cell's index can be a fifth from the others'.", "check_against_measurements": {"summary": "Against measurements on chalcogenide films and glasses, this method's mean error, and its root-mean-square error in a change, were: density 3% low and 4% (32 cases, and 1 with no value); Young's modulus 14% low and 20% (32 cases); index 7% high and 11% (18 cases); dielectric constant κ 4% high and 24% (8 cases, and 2 with no value); Tauc gap 22% low and 29% (27 cases). Over amorphous materials of all sorts, they were 1% high and 2% for 50 bond lengths, and 1% high and 13% for 53 coordination numbers. Between like materials the Tauc gap did no better than predicting no change. There were too few cases to judge dielectric constant κ. No formation energy or thermal conductivity was compared.", "properties": {"density": {"bar": "met", "least_change_taken_as_resolved": "10%"}, "Young's modulus": {"bar": "missed, with an error in a change of 20%, against a bar of 13% and 44% for predicting no change", "least_change_taken_as_resolved": "22%"}, "refractive index": {"bar": "missed, with an error in a change of 11%, against a bar of 3.5% and 22% for predicting no change", "least_change_taken_as_resolved": "13%"}, "mean bond length": {"bar": "missed, with an error in a change of 2.7% among films, against a bar of 2% and 22% for predicting no change", "least_change_taken_as_resolved": "4%"}, "mean coordination number": {"bar": "missed, with an error in a change of 13% (15% among films), against a bar of 10% and 69% for predicting no change", "least_change_taken_as_resolved": "17%"}}, "failed": {"Tauc gap, between like materials": "an error in a change of 29%, against a bar of 9% and 24% for predicting no change"}}, "atoms_in_the_cell": {"As": 18, "Sb": 24, "Se": 58}, "density_g_per_cm3": 4.722, "youngs_modulus_gpa": 15.201, "mean_coordination": 2.5, "mean_bond_length_angstrom": 2.552, "formation_energy_ev_per_atom": -0.118, "static_dielectric_constant": 16.224, "refractive_index": 3.01, "tauc_gap_ev": 1.476, "bulk_modulus_gpa": 12.085, "shear_modulus_gpa": 5.89, "electronic_dielectric_constant": 8.5, "hse06_gap_between_levels_at_gamma_ev": 1.7, "failures": [], "structure_from_the_learned_potential": {"cubic_cell_side_angstrom": 14.408, "positions_angstrom": {"As": [[7.886, 3.024, 0.205], [0.468, 8.683, 8.247], [7.684, 13.378, 8.019], [5.472, 10.299, 11.674], [9.114, 2.464, 2.394], [6.303, 9.379, 4.374], [10.822, 5.7, 9.064], [10.84, 12.514, 2.938], [3.116, 4.274, 1.239], [1.314, 6.939, 0.008], [12.149, 7.644, 6.621], [4.717, 3.958, 4.932], [6.065, 5.95, 5.721], [11.317, 13.534, 11.812], [14.394, 1.975, 7.094], [0.561, 2.595, 9.41], [13.887, 10.313, 5.073], [3.708, 4.799, 13.275]], "Sb": [[2.509, 12.004, 12.285], [9.661, 8.301, 3.961], [7.058, 5.779, 9.632], [7.852, 12.965, 4.879], [7.771, 12.95, 1.001], [12.678, 11.192, 13.844], [2.656, 10.181, 1.447], [4.345, 0.941, 0.043], [0.91, 5.641, 11.364], [12.895, 7.594, 2.549], [4.213, 12.543, 3.698], [5.246, 7.9, 0.185], [1.429, 3.463, 3.645], [12.331, 5.354, 13.505], [9.367, 3.208, 10.866], [10.603, 9.908, 11.166], [1.007, 14.144, 3.016], [3.376, 7.731, 9.922], [11.539, 14.368, 8.336], [12.476, 1.906, 3.085], [9.044, 6.049, 0.684], [7.365, 12.174, 11.371], [8.658, 2.056, 6.256], [2.33, 13.933, 9.048]], "Se": [[13.855, 5.414, 1.351], [4.641, 13.456, 12.705], [11.604, 9.877, 5.933], [13.458, 3.807, 4.592], [10.07, 11.046, 13.46], [9.837, 2.418, 13.334], [10.573, 4.345, 2.005], [7.727, 6.985, 2.704], [8.824, 4.97, 7.897], [6.469, 0.523, 6.485], [6.806, 3.436, 10.799], [0.099, 1.636, 1.43], [2.583, 4.94, 5.437], [0.161, 14.02, 7.564], [8.058, 8.915, 5.946], [6.77, 14.361, 2.968], [10.035, 0.187, 5.116], [7.857, 3.469, 4.204], [9.896, 5.808, 11.301], [1.474, 12.23, 0.252], [2.786, 6.566, 1.888], [10.931, 7.679, 0.217], [0.107, 8.845, 0.855], [6.928, 0.921, 13.918], [5.101, 5.373, 7.918], [0.405, 4.904, 8.887], [0.571, 10.822, 7.162], [12.544, 11.038, 2.047], [12.271, 0.972, 10.613], [1.371, 9.401, 10.372], [2.379, 1.252, 4.624], [9.077, 0.505, 9.216], [5.502, 9.223, 9.537], [12.933, 13.747, 13.575], [2.218, 10.852, 3.91], [14.378, 3.673, 12.692], [3.779, 2.547, 12.494], [7.027, 9.213, 13.145], [11.975, 2.317, 7.334], [13.215, 14.17, 4.396], [1.035, 13.896, 11.31], [2.876, 2.041, 8.869], [13.332, 7.208, 11.983], [5.168, 3.987, 2.426], [5.145, 11.294, 1.654], [4.634, 7.709, 4.92], [10.236, 13.939, 1.109], [0.224, 8.045, 4.658], [8.686, 10.758, 9.632], [5.91, 5.731, 13.298], [10.851, 6.254, 5.095], [5.424, 11.299, 5.672], [12.385, 11.727, 10.526], [3.13, 8.483, 13.144], [5.914, 13.395, 9.574], [2.526, 7.766, 7.461], [10.617, 8.004, 8.493], [8.762, 11.153, 2.819]]}}, "structure_relaxed_by_dft": {"cubic_cell_side_angstrom": 14.601, "positions_angstrom": {"As": [[8.137, 3.089, 0.195], [0.858, 8.393, 8.442], [7.661, 13.459, 8.164], [5.714, 10.554, 12.225], [9.457, 2.575, 2.316], [6.223, 9.479, 4.373], [11.382, 5.862, 9.414], [10.902, 12.83, 2.885], [3.175, 4.426, 1.296], [1.369, 7.184, 0.01], [12.25, 7.603, 6.682], [4.917, 3.933, 4.631], [6.304, 5.915, 5.439], [11.458, 13.716, 11.947], [0.022, 1.589, 7.2], [0.572, 2.291, 9.531], [14.295, 10.17, 5.163], [3.664, 4.968, 13.494]], "Sb": [[2.65, 12.243, 12.463], [9.83, 8.545, 3.943], [7.616, 5.745, 9.244], [7.758, 12.989, 4.924], [7.776, 13.168, 1.028], [12.894, 11.501, 14.039], [2.514, 10.588, 1.646], [4.467, 1.118, 0.064], [0.901, 5.504, 11.381], [13.088, 7.813, 2.453], [4.15, 12.99, 3.868], [5.303, 8.083, 0.471], [1.152, 3.703, 3.511], [12.517, 5.373, 13.644], [9.575, 3.235, 10.977], [10.783, 10.024, 11.391], [0.273, 0.085, 2.534], [3.541, 7.884, 10.704], [11.539, 14.349, 8.401], [12.265, 2.305, 4.126], [9.149, 6.25, 0.558], [7.625, 12.396, 11.627], [8.443, 1.931, 6.276], [2.288, 13.812, 9.125]], "Se": [[14.093, 5.669, 1.274], [4.72, 13.782, 12.956], [11.988, 9.902, 6.086], [13.86, 4.046, 5.278], [10.264, 11.225, 13.656], [10.03, 2.431, 13.487], [10.678, 4.625, 1.982], [7.928, 7.284, 2.598], [9.71, 4.584, 8.14], [6.32, 0.281, 6.591], [7.03, 3.732, 10.835], [13.537, 2.257, 1.795], [2.807, 4.862, 5.221], [0.089, 13.801, 7.692], [8.116, 9.151, 5.852], [6.799, 14.538, 3.031], [9.899, 0.03, 5.309], [7.998, 3.352, 4.11], [10.142, 5.813, 11.494], [1.439, 12.462, 0.135], [2.769, 6.738, 1.952], [11.133, 7.759, 0.04], [0.034, 9.072, 0.732], [7.065, 1.006, 14.152], [5.772, 4.879, 7.597], [0.285, 4.582, 8.977], [1.103, 10.398, 7.106], [12.738, 11.45, 2.071], [12.393, 0.872, 10.6], [1.458, 9.482, 10.532], [2.202, 1.312, 3.81], [9.115, 0.485, 9.216], [5.607, 9.393, 10.135], [13.036, 14.084, 13.729], [1.707, 12.032, 3.753], [0.018, 3.669, 12.904], [3.978, 2.742, 12.686], [7.191, 9.424, 13.753], [12.184, 2.044, 7.325], [13.28, 14.52, 4.579], [1.072, 14.001, 11.423], [2.859, 1.703, 8.791], [13.557, 7.153, 12.036], [5.365, 4.268, 2.183], [4.925, 11.755, 1.737], [4.725, 7.722, 5.105], [10.21, 14.189, 1.022], [0.273, 7.933, 4.54], [8.839, 10.909, 9.883], [5.841, 6.001, 13.55], [10.855, 6.428, 5.091], [5.199, 11.297, 5.675], [12.584, 11.836, 10.782], [3.213, 9.006, 13.712], [6.017, 13.494, 9.864], [2.983, 7.308, 8.195], [10.776, 8.035, 8.607], [8.864, 11.389, 2.815]]}}, "run_times": ["melt and quench on a learned NEP in LAMMPS, and an anneal on PET-MAD-S 1.6, 6 runs (100 atoms): 737 to 1,560 s each on 4 vCPUs (AMD EPYC, Intel Xeon).", "r²SCAN+rVV10 relaxation in VASP, 6 runs (100 atoms): 633 to 2,528 s each on 16 vCPUs (AMD EPYC, Intel Xeon).", "r²SCAN response to a field in VASP, 4 runs (100 atoms): 945 to 2,814 s each on 16 vCPUs (AMD EPYC, Intel Xeon).", "r²SCAN+rVV10 force constants in VASP, 4 runs (100 atoms): 408 to 772 s each on 16 vCPUs (AMD EPYC, Intel Xeon).", "r²SCAN+rVV10 elastic constants in VASP, 6 runs (100 atoms): 617 to 832 s each on 16 vCPUs (AMD EPYC, Intel Xeon).", "HSE06 levels in VASP, 4 runs (100 atoms): 166 to 289 s each on 16 vCPUs (AMD EPYC, Intel Xeon).", "r²SCAN optical spectrum in VASP, 4 runs (100 atoms): 345 to 488 s each on 16 vCPUs (AMD EPYC, Intel Xeon)."]}